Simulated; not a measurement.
{"formula": "BaDyCuTe3", "space_group": "Cmcm", "property": "surface energy and band edges", "of": {"face": "(0 0 1)", "termination": "half a plane of BaCuTe, with Te at 2.14 Å beneath it as cut"}, "method": {"name": "r²SCAN+rVV10 on a slab, with HSE06 for the band edges that are marked so", "program": "our DFT code", "known_error": "In our tests on ten faces, ionisation energies were on average 0.4 eV off in HSE06 and 0.8 in r²SCAN, and up to 1.1 and 1.7 too low (MgO), and seven faces' affinities 0.3 and 0.4 eV off on average, and up to 0.9 and 1.2; the surface energy is untested."}, "notes": ["The band edges are the crystal's own, and leave out the face's states in the gap.", "The cut leaves half of one plane on each side, and a face that ends in a whole plane can have very different values.", "The cut breaks 9.2 Ba–Te (3.50 to 3.89 Å), 3.1 Cu–Te (2.64 Å) and 3.1 Dy–Te (3.01 Å) bonds per nm², for the two new faces together.", "The band edges leave out the 4f levels of Dy, which may really lie in the gap and set the ionisation energy or the affinity.", "The slab is bare and stoichiometric. A learned potential (PET-OMat) chose its cut and starting positions, from which r²SCAN+rVV10 relaxed it, with its middle held. A reconstruction may have been missed.", "The remaining notes are on the crystal's structure and ground state.", "Dy is calculated as trivalent, with its 4f electrons held in the core, so their moment and levels are left out. Its PAW file is pslibrary's, regenerated with an added f projector that was set by agreement with VASP.", "r²SCAN+rVV10 puts Cu's and Ag's filled d levels too high, so such a compound's gap is typically 0.6 to 1.1 eV too narrow, and can close.", "With spin–orbit coupling a gap in r²SCAN+rVV10 is usually too narrow, so it needn't be nearer the real one than the gap without.", "The ground state's values with spin–orbit coupling are our DFT code's without it, plus the changes that VASP finds in r²SCAN, since our DFT code can't add it with our PAW files that hold 4f electrons in the core."], "caution": "The crystal's structure or ground state is in some doubt; see the notes after the results.", "values": {"surface_energy_J_per_m2": 0.62, "ionisation_energy_eV": 4.37, "electron_affinity_eV": 3.65, "ionisation_energy_hse06_eV": 4.66, "electron_affinity_hse06_eV": 3.55, "gap_at_face_eV": 0.55, "filled_surface_states_above_valence_top_eV": 0.17, "tensile_surface_stress_averaged_over_directions_N_per_m": 0.0, "outer_atoms_move_out_from_slab_middle_A": {"Cu": -0.56, "Ba": -0.57, "Te": 0.23}}, "structure": {"cell": {"a": 4.401, "b": 14.794, "c": 11.325}, "sites": [["Ba", "4c", 0, 0.2507, 0.25], ["Dy", "4a", 0, 0, 0], ["Cu", "4c", 0, 0.5331, 0.25], ["Te", "4c", 0, 0.9305, 0.25], ["Te", "8f", 0, 0.3628, 0.5609]], "relaxed_in": "r²SCAN+rVV10", "starting_structure": "a calculated one from the Materials Project", "slab": {"atoms": 48, "thickness_A": 22.6, "surface_cell": {"a": 4.4, "b": 14.79, "gamma": 90.0}}}, "ground_state": {"method": "r²SCAN+rVV10", "program": "our DFT code", "energy_above_hull_meV_per_atom": 0, "magnetic_order_without_4f_moments": "none"}, "notes_on_the_results": {"notes": ["The values leave out spin–orbit coupling, which takes the crystal's gap from 0.71 to 0.51 eV, and can move both band edges.", "The remaining notes are on the crystal's structure and ground state.", "The ground state's band edges weren't searched for again with spin–orbit coupling, so its gap with that may be too wide."]}, "run_times": {"this_property": ["The learned potential PET-OMat, first guess at the structure, which DFT may not use (12 atoms): 8 s on 4 vCPUs (Intel Xeon).", "The learned potential PET-OMat, screening and relaxations of candidate slabs, 3 runs (at most 128 atoms): from 38 s (1 face) to 8.3 min (13 faces) on 16 vCPUs (AMD EPYC), summing to 10 min.", "Our DFT code, r²SCAN+rVV10 relaxation in a fixed cell, 4 runs (cell with vacuum): from 47 s (48 atoms, 6 k-points, 5 steps) to 1.9 min (48 atoms, 10 k-points, 5 steps) on 16 vCPUs, summing to 5.4 min.", "Our DFT code, r²SCAN+rVV10 relaxation in a fixed cell (36 atoms, 10 k-points, cell with vacuum, 6 steps): 7 s on one H100 GPU.", "Our DFT code, r²SCAN+rVV10 relaxation in a fixed cell (24 atoms, 10 k-points, cell with vacuum, 6 steps): 87 s on 4 vCPUs (Intel Xeon 6975P-C).", "Our DFT code, r²SCAN+rVV10 single point, 7 runs: from 25 s (12 atoms, 99 k-points) to 4.6 min (48 atoms, 9 k-points, cell with vacuum) on 4 vCPUs, summing to 12 min.", "Our DFT code, r²SCAN+rVV10 single point, 5 runs (cell with vacuum): from 19 s (48 atoms, 4 k-points) to 2.2 min (72 atoms, 9 k-points) on 16 vCPUs, summing to 5.0 min.", "Our DFT code, r²SCAN+rVV10 single point with band energies, 3 runs (cell with vacuum): from 2.8 min (72 atoms, 9 k-points, bands at 12 k-points) to 5.1 min (48 atoms, 14 k-points, bands at 21 k-points) on 16 vCPUs (Intel Xeon), summing to 12 min.", "Our DFT code, r²SCAN+rVV10 single point with band energies, 2 runs (12 atoms, bands at 1 k-point): 30 s (48 k-points) and 35 s (81 k-points) on 4 vCPUs (Intel Xeon).", "Our DFT code, HSE06 single point with band energies (12 atoms, 48 k-points, bands at 1 k-point): 2.3 min on 16 vCPUs (AMD EPYC).", "Our DFT code, HSE06 single point, 2 runs: 2.2 min (12 atoms, 48 k-points) and 18 min (24 atoms, 8 k-points, cell with vacuum) on 16 vCPUs.", "Our DFT code, HSE06 single point (36 atoms, 4 k-points, cell with vacuum): 56 min on 32 vCPUs (Intel Xeon).", "Our DFT code, HSE06 single point, unfinished (48 atoms, 4 k-points, cell with vacuum): 5.0 h on 32 vCPUs (Intel Xeon).", "Together these used 205 vCPU-hours and 7 s of an H100.", "These runs were for 3 cuts of its faces together."]}}